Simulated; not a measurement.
{"series": "A free film of a compound in the phase monoclinic (P2₁/c) with (001) faces, 6 layers of cations thick, in a 2×1 cell, at its crystal's own lattice, bare, doped with 1 × (2 In for the host's cation and 1 O vacancy) in the cell", "what_changes": "the compound", "about": "These values are gathered from the members' own records, and the series may have further members that aren't given here. A pair of members is compared in the methods that have both. The methods disagree on it if two put it in opposite orders, each by more than any stated margin, and it's otherwise too close to tell if one is within that margin. Signs are counted likewise. A percentage is null where the mean size is within the margin. Agreement between methods doesn't show that they're right.", "quantities": [{"quantity": "the segregation energy from the second to the top layer, in eV for each atom of the first-named dopant", "methods_and_checks": ["Single points, in VASP unless another code is named, on r²SCAN+rVV10 structures that the learned potential PET-MAD searched, at 0 K with static nuclei. One-shot HSE06 is HSE06's energy and levels on r²SCAN+rVV10's orbitals, without self-consistency. Each member is in the lowest form that was found to keep its phase and its dopants' depth, and their sites in those needn't be alike. r²SCAN+rVV10's segregation energies, against 4 estimated from annealed surfaces (Y in ZrO2 and Al2O3, Ca in MgO and Mg in Al2O3): 143% off on average (our mark is 50%), and 3 are too large in size; 4 of 4 have the right sign. This missed our marks. Their trends across dopants, and the solution energies, are unchecked. A search with twice the effort, from another seed, found a lower form, by over 0.05 eV a cell, in 3 of 35 of the dopants' depths that keep their phase. The largest gain was 1.05 eV a cell, or 70% of their mean solution energy."], "members": [{"member": "HfO2", "note": "Its record lists doubts. With the dopants in the second layer, the O vacancy has ended at or partly at the top face, so the values there include its own segregation.", "r²SCAN+rVV10": -0.504, "r²SCAN": -0.437, "PBEsol": -0.452, "LDA": -0.602, "one-shot HSE06": -0.407}, {"member": "ZrO2", "note": "Its record lists doubts.", "r²SCAN+rVV10": -0.503, "r²SCAN": -0.457, "PBEsol": -0.514, "LDA": -0.652, "one-shot HSE06": -0.43}, {"member": "Hf0.5Zr0.5O2", "note": "Its record lists doubts. With the dopants in the second layer, the O vacancy has ended at or partly at the top face, so the values there include its own segregation.", "r²SCAN+rVV10": -0.548, "r²SCAN": -0.488, "PBEsol": -0.485, "LDA": -0.622, "one-shot HSE06": -0.459}], "agreement": {"margin": 0.03, "all methods": {"on_each_member's_sign": {"agree": 3, "disagree": 0}, "on_each_pair's_order": {"agree": 0, "disagree": 0, "too_close_to_tell": 3}}, "r²SCAN against r²SCAN+rVV10": {"on_each_member's_sign": {"agree": 3, "disagree": 0}, "on_each_pair's_order": {"agree": 2, "disagree": 0, "too_close_to_tell": 1}, "mean_difference": 0.0577, "mean_absolute_difference_as_percent_of_the_mean_size": 11.1, "mean_absolute_difference_in_changes_between_members_as_percent_of_their_mean_size": 46.7}, "PBEsol against r²SCAN+rVV10": {"on_each_member's_sign": {"agree": 3, "disagree": 0}, "on_each_pair's_order": {"agree": 1, "disagree": 0, "too_close_to_tell": 2}, "mean_difference": 0.0347, "mean_absolute_difference_as_percent_of_the_mean_size": 8.1, "mean_absolute_difference_in_changes_between_members_as_percent_of_their_mean_size": 164.4}, "LDA against r²SCAN+rVV10": {"on_each_member's_sign": {"agree": 3, "disagree": 0}, "on_each_pair's_order": {"agree": 0, "disagree": 0, "too_close_to_tell": 3}, "mean_difference": -0.107, "mean_absolute_difference_as_percent_of_the_mean_size": 20.6, "mean_absolute_difference_in_changes_between_members_as_percent_of_their_mean_size": 166.7}, "one-shot HSE06 against r²SCAN+rVV10": {"on_each_member's_sign": {"agree": 3, "disagree": 0}, "on_each_pair's_order": {"agree": 1, "disagree": 0, "too_close_to_tell": 2}, "mean_difference": 0.0863, "mean_absolute_difference_as_percent_of_the_mean_size": 16.7, "mean_absolute_difference_in_changes_between_members_as_percent_of_their_mean_size": 53.3}}}, {"quantity": "the solution energy in the top layer, against the dopants' and the host's own compounds, in eV for each atom of the first-named dopant", "methods_and_checks": ["Single points, in VASP unless another code is named, on r²SCAN+rVV10 structures that the learned potential PET-MAD searched, at 0 K with static nuclei. One-shot HSE06 is HSE06's energy and levels on r²SCAN+rVV10's orbitals, without self-consistency. Each member is in the lowest form that was found to keep its phase and its dopants' depth, and their sites in those needn't be alike. r²SCAN+rVV10's segregation energies, against 4 estimated from annealed surfaces (Y in ZrO2 and Al2O3, Ca in MgO and Mg in Al2O3): 143% off on average (our mark is 50%), and 3 are too large in size; 4 of 4 have the right sign. This missed our marks. Their trends across dopants, and the solution energies, are unchecked. A search with twice the effort, from another seed, found a lower form, by over 0.05 eV a cell, in 3 of 35 of the dopants' depths that keep their phase. The largest gain was 1.05 eV a cell, or 70% of their mean solution energy."], "members": [{"member": "HfO2", "note": "Its record lists doubts. With the dopants in the second layer, the O vacancy has ended at or partly at the top face, so the values there include its own segregation.", "r²SCAN+rVV10": -0.011, "r²SCAN": 0.033, "PBEsol": -0.02, "LDA": -0.117, "one-shot HSE06": 0.008}, {"member": "ZrO2", "note": "Its record lists doubts.", "r²SCAN+rVV10": 0.127, "r²SCAN": 0.151, "PBEsol": 0.142, "LDA": 0.069, "one-shot HSE06": 0.129}, {"member": "Hf0.5Zr0.5O2", "note": "Its record lists doubts. With the dopants in the second layer, the O vacancy has ended at or partly at the top face, so the values there include its own segregation.", "r²SCAN+rVV10": 0.0, "r²SCAN": 0.043, "PBEsol": -0.025, "LDA": -0.12, "one-shot HSE06": 0.002}], "agreement": {"margin": 0.03, "all methods": {"on_each_member's_sign": {"agree": 1, "disagree": 2}, "on_each_pair's_order": {"agree": 2, "disagree": 0, "too_close_to_tell": 1}}, "r²SCAN against r²SCAN+rVV10": {"on_each_member's_sign": {"agree": 1, "disagree": 0, "too_close_to_tell": 2}, "on_each_pair's_order": {"agree": 2, "disagree": 0, "too_close_to_tell": 1}, "mean_difference": 0.037, "mean_absolute_difference_as_percent_of_the_mean_size": 80.4, "mean_absolute_difference_in_changes_between_members_as_percent_of_their_mean_size": 14.5}, "PBEsol against r²SCAN+rVV10": {"on_each_member's_sign": {"agree": 1, "disagree": 0, "too_close_to_tell": 2}, "on_each_pair's_order": {"agree": 2, "disagree": 0, "too_close_to_tell": 1}, "mean_difference": -0.00633, "mean_absolute_difference_as_percent_of_the_mean_size": 35.5, "mean_absolute_difference_in_changes_between_members_as_percent_of_their_mean_size": 29.0}, "LDA against r²SCAN+rVV10": {"on_each_member's_sign": {"agree": 1, "disagree": 0, "too_close_to_tell": 2}, "on_each_pair's_order": {"agree": 2, "disagree": 0, "too_close_to_tell": 1}, "mean_difference": -0.0947, "mean_absolute_difference_as_percent_of_the_mean_size": 205.8, "mean_absolute_difference_in_changes_between_members_as_percent_of_their_mean_size": 44.9}, "one-shot HSE06 against r²SCAN+rVV10": {"on_each_member's_sign": {"agree": 1, "disagree": 0, "too_close_to_tell": 2}, "on_each_pair's_order": {"agree": 2, "disagree": 0, "too_close_to_tell": 1}, "mean_difference": 0.00767, "mean_absolute_difference_as_percent_of_the_mean_size": 16.7, "mean_absolute_difference_in_changes_between_members_as_percent_of_their_mean_size": 12.3}}}, {"quantity": "the segregation energy from the middle to the top layer, in eV for each atom of the first-named dopant", "methods_and_checks": ["Single points, in VASP unless another code is named, on r²SCAN+rVV10 structures that the learned potential PET-MAD searched, at 0 K with static nuclei. One-shot HSE06 is HSE06's energy and levels on r²SCAN+rVV10's orbitals, without self-consistency. Each member is in the lowest form that was found to keep its phase and its dopants' depth, and their sites in those needn't be alike. r²SCAN+rVV10's segregation energies, against 4 estimated from annealed surfaces (Y in ZrO2 and Al2O3, Ca in MgO and Mg in Al2O3): 143% off on average (our mark is 50%), and 3 are too large in size; 4 of 4 have the right sign. This missed our marks. Their trends across dopants, and the solution energies, are unchecked. A search with twice the effort, from another seed, found a lower form, by over 0.05 eV a cell, in 3 of 35 of the dopants' depths that keep their phase. The largest gain was 1.05 eV a cell, or 70% of their mean solution energy."], "members": [{"member": "ZrO2", "note": "Its record lists doubts.", "r²SCAN+rVV10": -0.783, "r²SCAN": -0.782, "PBEsol": -0.752, "LDA": -0.796, "one-shot HSE06": -0.82}, {"member": "Hf0.5Zr0.5O2", "note": "Its record lists doubts. With the dopants in the second layer, the O vacancy has ended at or partly at the top face, so the values there include its own segregation.", "r²SCAN+rVV10": -0.834, "r²SCAN": -0.826, "PBEsol": -0.871, "LDA": -0.937, "one-shot HSE06": -0.897}], "agreement": {"margin": 0.03, "all methods": {"on_each_member's_sign": {"agree": 2, "disagree": 0}, "on_each_pair's_order": {"agree": 1, "disagree": 0}}, "r²SCAN against r²SCAN+rVV10": {"on_each_member's_sign": {"agree": 2, "disagree": 0}, "on_each_pair's_order": {"agree": 1, "disagree": 0}, "mean_difference": 0.0045, "mean_absolute_difference_as_percent_of_the_mean_size": 0.6, "mean_absolute_difference_in_changes_between_members_as_percent_of_their_mean_size": 13.7}, "PBEsol against r²SCAN+rVV10": {"on_each_member's_sign": {"agree": 2, "disagree": 0}, "on_each_pair's_order": {"agree": 1, "disagree": 0}, "mean_difference": -0.003, "mean_absolute_difference_as_percent_of_the_mean_size": 4.2, "mean_absolute_difference_in_changes_between_members_as_percent_of_their_mean_size": 133.3}, "LDA against r²SCAN+rVV10": {"on_each_member's_sign": {"agree": 2, "disagree": 0}, "on_each_pair's_order": {"agree": 1, "disagree": 0}, "mean_difference": -0.058, "mean_absolute_difference_as_percent_of_the_mean_size": 7.2, "mean_absolute_difference_in_changes_between_members_as_percent_of_their_mean_size": 176.5}, "one-shot HSE06 against r²SCAN+rVV10": {"on_each_member's_sign": {"agree": 2, "disagree": 0}, "on_each_pair's_order": {"agree": 1, "disagree": 0}, "mean_difference": -0.05, "mean_absolute_difference_as_percent_of_the_mean_size": 6.2, "mean_absolute_difference_in_changes_between_members_as_percent_of_their_mean_size": 51.0}}}, {"quantity": "the segregation energy from the middle to the second layer, in eV for each atom of the first-named dopant", "methods_and_checks": ["Single points, in VASP unless another code is named, on r²SCAN+rVV10 structures that the learned potential PET-MAD searched, at 0 K with static nuclei. One-shot HSE06 is HSE06's energy and levels on r²SCAN+rVV10's orbitals, without self-consistency. Each member is in the lowest form that was found to keep its phase and its dopants' depth, and their sites in those needn't be alike. r²SCAN+rVV10's segregation energies, against 4 estimated from annealed surfaces (Y in ZrO2 and Al2O3, Ca in MgO and Mg in Al2O3): 143% off on average (our mark is 50%), and 3 are too large in size; 4 of 4 have the right sign. This missed our marks. Their trends across dopants, and the solution energies, are unchecked. A search with twice the effort, from another seed, found a lower form, by over 0.05 eV a cell, in 3 of 35 of the dopants' depths that keep their phase. The largest gain was 1.05 eV a cell, or 70% of their mean solution energy."], "members": [{"member": "ZrO2", "note": "Its record lists doubts.", "r²SCAN+rVV10": -0.28, "r²SCAN": -0.325, "PBEsol": -0.238, "LDA": -0.144, "one-shot HSE06": -0.39}, {"member": "Hf0.5Zr0.5O2", "note": "Its record lists doubts. With the dopants in the second layer, the O vacancy has ended at or partly at the top face, so the values there include its own segregation.", "r²SCAN+rVV10": -0.286, "r²SCAN": -0.339, "PBEsol": -0.386, "LDA": -0.315, "one-shot HSE06": -0.438}], "agreement": {"margin": 0.03, "all methods": {"on_each_member's_sign": {"agree": 2, "disagree": 0}, "on_each_pair's_order": {"agree": 0, "disagree": 0, "too_close_to_tell": 1}}, "r²SCAN against r²SCAN+rVV10": {"on_each_member's_sign": {"agree": 2, "disagree": 0}, "on_each_pair's_order": {"agree": 0, "disagree": 0, "too_close_to_tell": 1}, "mean_difference": -0.049, "mean_absolute_difference_as_percent_of_the_mean_size": 17.3, "mean_absolute_difference_in_changes_between_members_as_percent_of_their_mean_size": null}, "PBEsol against r²SCAN+rVV10": {"on_each_member's_sign": {"agree": 2, "disagree": 0}, "on_each_pair's_order": {"agree": 0, "disagree": 0, "too_close_to_tell": 1}, "mean_difference": -0.029, "mean_absolute_difference_as_percent_of_the_mean_size": 25.1, "mean_absolute_difference_in_changes_between_members_as_percent_of_their_mean_size": null}, "LDA against r²SCAN+rVV10": {"on_each_member's_sign": {"agree": 2, "disagree": 0}, "on_each_pair's_order": {"agree": 0, "disagree": 0, "too_close_to_tell": 1}, "mean_difference": 0.0535, "mean_absolute_difference_as_percent_of_the_mean_size": 29.2, "mean_absolute_difference_in_changes_between_members_as_percent_of_their_mean_size": null}, "one-shot HSE06 against r²SCAN+rVV10": {"on_each_member's_sign": {"agree": 2, "disagree": 0}, "on_each_pair's_order": {"agree": 0, "disagree": 0, "too_close_to_tell": 1}, "mean_difference": -0.131, "mean_absolute_difference_as_percent_of_the_mean_size": 46.3, "mean_absolute_difference_in_changes_between_members_as_percent_of_their_mean_size": null}}}, {"quantity": "the solution energy in the middle, against the dopants' and the host's own compounds, in eV for each atom of the first-named dopant", "methods_and_checks": ["Single points, in VASP unless another code is named, on r²SCAN+rVV10 structures that the learned potential PET-MAD searched, at 0 K with static nuclei. One-shot HSE06 is HSE06's energy and levels on r²SCAN+rVV10's orbitals, without self-consistency. Each member is in the lowest form that was found to keep its phase and its dopants' depth, and their sites in those needn't be alike. r²SCAN+rVV10's segregation energies, against 4 estimated from annealed surfaces (Y in ZrO2 and Al2O3, Ca in MgO and Mg in Al2O3): 143% off on average (our mark is 50%), and 3 are too large in size; 4 of 4 have the right sign. This missed our marks. Their trends across dopants, and the solution energies, are unchecked. A search with twice the effort, from another seed, found a lower form, by over 0.05 eV a cell, in 3 of 35 of the dopants' depths that keep their phase. The largest gain was 1.05 eV a cell, or 70% of their mean solution energy."], "members": [{"member": "ZrO2", "note": "Its record lists doubts.", "r²SCAN+rVV10": 0.91, "r²SCAN": 0.933, "PBEsol": 0.894, "LDA": 0.865, "one-shot HSE06": 0.949}, {"member": "Hf0.5Zr0.5O2", "note": "Its record lists doubts. With the dopants in the second layer, the O vacancy has ended at or partly at the top face, so the values there include its own segregation.", "r²SCAN+rVV10": 0.833, "r²SCAN": 0.869, "PBEsol": 0.846, "LDA": 0.817, "one-shot HSE06": 0.899}], "agreement": {"margin": 0.03, "all methods": {"on_each_member's_sign": {"agree": 2, "disagree": 0}, "on_each_pair's_order": {"agree": 1, "disagree": 0}}, "r²SCAN against r²SCAN+rVV10": {"on_each_member's_sign": {"agree": 2, "disagree": 0}, "on_each_pair's_order": {"agree": 1, "disagree": 0}, "mean_difference": 0.0295, "mean_absolute_difference_as_percent_of_the_mean_size": 3.4, "mean_absolute_difference_in_changes_between_members_as_percent_of_their_mean_size": 16.9}, "PBEsol against r²SCAN+rVV10": {"on_each_member's_sign": {"agree": 2, "disagree": 0}, "on_each_pair's_order": {"agree": 1, "disagree": 0}, "mean_difference": -0.0015, "mean_absolute_difference_as_percent_of_the_mean_size": 1.7, "mean_absolute_difference_in_changes_between_members_as_percent_of_their_mean_size": 37.7}, "LDA against r²SCAN+rVV10": {"on_each_member's_sign": {"agree": 2, "disagree": 0}, "on_each_pair's_order": {"agree": 1, "disagree": 0}, "mean_difference": -0.0305, "mean_absolute_difference_as_percent_of_the_mean_size": 3.5, "mean_absolute_difference_in_changes_between_members_as_percent_of_their_mean_size": 37.7}, "one-shot HSE06 against r²SCAN+rVV10": {"on_each_member's_sign": {"agree": 2, "disagree": 0}, "on_each_pair's_order": {"agree": 1, "disagree": 0}, "mean_difference": 0.0525, "mean_absolute_difference_as_percent_of_the_mean_size": 6.0, "mean_absolute_difference_in_changes_between_members_as_percent_of_their_mean_size": 35.1}}}]}